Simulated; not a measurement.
{"formula": "Co6Si2B", "space_group": "P-62m", "property": "magnetocrystalline anisotropy and orbital moments", "method": {"name": "r²SCAN with spin–orbit coupling, in the projected form, by second variation, summed by tetrahedra, without the spins' canting", "program": "dft", "known_error": "On 20 ferromagnetic metals in our tests, given their measured structures and orders, it had the measured easy direction for 16 and the anisotropy constant within a factor of two for 10, but another order can reverse its sign. r²SCAN has no unique form for spins that can tilt. On 60 random magnets with small cells, in the DFT code but with smearing, older PAW data and coarser k-meshes, the spin–orbit part in its multicollinear form, which we trust less, differed from the projected form's by a median of 21%, and had the other sign for 6."}, "notes": ["The anisotropy is for 0 K, and includes the dipolar energy. We haven't tested the orbital moments against measurements.", "The remaining notes are on the crystal's structure and ground state.", "r²SCAN puts the magnetic metals Cr, Fe and Co too low in energy beside many of their compounds, so one that has been made can seem unstable, most of all where that element is among its competing phases.", "r²SCAN can give a metal moments that are too large, or that the real one lacks, and can choose the wrong order."], "caution": "The crystal's structure or ground state is in some doubt; see the notes after the results.", "structure": {"cell": {"a": 6.212, "c": 2.705}, "sites": [["Co", "3f", 0.244, 0, 0], ["Co", "3g", 0.6073, 0, 0.5], ["Si", "2c", "1/3", "2/3", 0], ["B", "1b", 0, 0, 0.5]], "relaxed_in": "r²SCAN", "starting_structure": "a calculated one from the Alexandria database"}, "values": {"anisotropy_constant_MJ_per_m3": 0.16, "anisotropy_energy_meV_per_magnetic_atom": 0.015, "easy_axis": "b", "hard_axis": "[210]", "direction_is_clear_of_the_k_point_error": true, "orbital_moments_μB": {"spins along b": {"Co1": 0.054, "Co2": 0.044}, "spins along c": {"Co1": 0.044, "Co2": 0.043}}}, "ground_state": {"method": "r²SCAN", "program": "dft", "energy_above_hull_meV_per_atom": 44, "magnetic_order": "antiferromagnetic"}, "notes_on_the_results": {"notes": ["In the calculated order, spins are parallel out to 2.53 Å, and opposed in 2/3 of the Co1–Co2 pairs at 2.63 Å and in none of the Co1–Co1 pairs at 2.71 Å. An element's sites are numbered as they come in the structure. The real crystal's pattern can be another.", "Spin–orbit coupling is added to the collinear state by second variation. In r²SCAN the spin moments within atomic spheres are Co1 ±1.40 and ±1.21; Co2 ±1.48 and ±1.13; B ±0.06 μB.", "The easiest direction is b. Spins along c cost 0.0148 meV per magnetic atom more, and along [210], the hardest, 0.0586. The barrier between the first two is K = 0.157 MJ/m³, to within about 0.051 from the k-points and how they are summed. The order has less symmetry than the crystal, and this is for the domain whose spins are reversed by the shortest step along [110] and kept by that along b.", "In meV per magnetic atom, the energy along c less that along b is made of +0.0149 from spin–orbit coupling in second variation with smearing, +0.0028 from removing the smearing and −0.0029 from the dipolar fields between the atoms (without a sample's shape). Half the change in each element's spin–orbit energy is Co +0.0144, Si −0.0003, B +0.0000. That splits what two elements cause together equally between them, and would add up to the first part if second order were exact.", "Orbital moments are means over a site's atoms, projected on orthogonalised (Löwdin) atomic orbitals, in second variation, and positive where parallel to the atom's spin.", "The dipolar part is summed over the spin density of the run without spin–orbit coupling. It leaves out each atom's field on itself, taking an atom to be all the points that lie nearest to it. With touching spheres as the atoms, it would be −0.0028 meV per magnetic atom, in place of −0.0029.", "In its projected form, r²SCAN sees the spin density only along the direction that is being tested, so a tilt of the spins away from that direction has no exchange field. Symmetry lets the spins cant when they lie along some of these directions. The projected form leaves out the energy of that canting, which can exceed the whole anisotropy, and reverse its sign.", "The finest k-mesh has 1,728 points. The directions' energies are summed on it by tetrahedra, which have no smearing but converge more slowly with the k-mesh. The density, the spin and orbital moments and the elements' shares have a Gaussian smearing of 0.1 eV. The PAW data and the cutoff, of 561 eV, are the defaults of the DFT code.", "The remaining notes are on the crystal's structure and ground state.", "In its magnetic order, a distortion strains the crystal by up to 1.3% and shifts atoms by up to 0.09 Å, which is averaged out in the structure that is given."]}, "run_times": {"this_property": ["r²SCAN single point (18 atoms, 216 k-points, spin-polarised): 34 s on 8 vCPUs (Intel Xeon).", "NumPy and SciPy, dipolar sum over the spin density: 7 s on 8 vCPUs (Intel Xeon).", "r²SCAN single point with force-theorem magnetic anisotropy, continued from the converged state (18 atoms, 216 k-points, 1,728-point k-mesh for the non-self-consistent bands, spin-polarised): 10 min on 8 vCPUs (Intel Xeon).", "Together these used 89 vCPU-minutes."]}}